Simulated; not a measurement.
{"formula": "VMn", "space_group": "Pm-3m", "property": "surface energy and work function", "of": {"face": "(1 1 1)", "terminations": ["Mn, with V at 0.86 Å beneath it as cut", "V, with Mn at 0.86 Å beneath it as cut"]}, "method": {"name": "r²SCAN on a slab", "program": "dft", "known_error": "In our r²SCAN tests on four faces of Fe and Ni, work functions were 0.25 to 1.0 eV too low, and Fe's mean surface energy matched measurement; other magnets' are untested."}, "notes": ["The slab was started in the crystal's magnetic order, and no other was tried at the face.", "The surface stress is rough: in our test on one face of a metal, it went from 0.8 to 1.9 N/m with the mesh and the thickness.", "The moments are sizes, for each element's outermost atoms, however deep those lie. Each is within a sphere whose radius is about 0.4 of its atom's shortest bond, so a change in that bond at the face changes the value by that alone.", "The cut breaks 39.1 V–Mn (2.58 Å), 19.6 Mn–Mn (2.97 Å) and 19.6 V–V (2.97 Å) bonds per nm², for the two new faces together.", "The slab's two sides differ, so its energy and stress are their means, and any pair of numbers is in the order of the terminations.", "The slab is bare and stoichiometric. A learned potential (PET-OMat) chose its cut and starting positions, from which r²SCAN relaxed it, with its middle held. A reconstruction may have been missed, and no other thickness was tried.", "The remaining notes are on the crystal's structure and ground state.", "r²SCAN can give a metal moments that are too large, or that the real one lacks, and can choose the wrong order.", "r²SCAN's large moments on V made several metals' volumes over 5% too large in our tests."], "caution": "The crystal's structure or ground state is in some doubt; see the notes after the results.", "structure": {"cell": {"a": 2.975}, "sites": [["V", "1a", 0, 0, 0], ["Mn", "1b", 0.5, 0.5, 0.5]], "relaxed_in": "r²SCAN", "starting_structure": "a measured one from the Crystallography Open Database", "slab": {"atoms": 14, "thickness_A": 12.0, "surface_cell": {"a": 4.21, "b": 4.21, "gamma": 60.0}}}, "values": {"mean_surface_energy_J_per_m2": 2.6, "work_function_eV": [3.92, 3.42], "mean_tensile_surface_stress_averaged_over_directions_N_per_m": 0.2, "outer_atoms_move_out_from_slab_middle_A": [{"Mn": -0.03}, {"V": -0.03}], "moment_within_spheres_of_topmost_atoms_μB": [{"Mn": 3.66, "V": 2.27}, {"Mn": 2.98, "V": 2.4}], "their_moment_within_spheres_in_the_crystal_μB": [{"Mn": 2.62, "V": 1.96}, {"Mn": 2.62, "V": 1.96}]}, "ground_state": {"method": "r²SCAN", "program": "dft", "energy_above_hull_meV_per_atom": 0, "magnetic_order": "ferrimagnetic"}, "notes_on_the_results": {"notes": ["Another cut of this face gives 2.46 J/m².", "The remaining notes are on the crystal's structure and ground state.", "Its volume ends 8% larger than in the measured structure from which it began, which is beyond the usual error.", "Learned potentials relaxed some other structures of this formula and put them higher, and DFT didn't calculate them, so one may still be lower."]}, "run_times": {"this_property": ["The learned potential PET-OMat, first guess at the structure, which DFT may not use (2 atoms): 17 s on 4 vCPUs (Intel Xeon).", "The learned potential PET-OMat, screening and relaxations of candidate slabs, 3 runs (at most 96 atoms): from 16 s (1 face) to 42 s (7 faces) on 16 vCPUs, summing to 77 s.", "r²SCAN relaxation in a fixed cell (14 atoms, 117 k-points, spin-polarised, cell with vacuum, 5 steps): 4 s on one H100 GPU.", "r²SCAN single point (14 atoms, 247 k-points, spin-polarised, cell with vacuum): 37 s on 16 vCPUs (AMD EPYC).", "r²SCAN single point, 3 runs (2 atoms, spin-polarised): from 16 s (7,942 k-points) to 70 s (6,422 k-points) on 4 vCPUs, summing to 2.4 min.", "r²SCAN relaxation in a fixed cell, 3 runs (spin-polarised, cell with vacuum): from 24 s (10 atoms, 169 k-points, 4 steps) to 52 s (28 atoms, 45 k-points, 5 steps) on 16 vCPUs (AMD EPYC), summing to 1.7 min.", "r²SCAN single point, 3 runs (spin-polarised, cell with vacuum): from 28 s (14 atoms, 169 k-points) to 80 s (28 atoms, 104 k-points) on 16 vCPUs (AMD EPYC), summing to 2.3 min.", "r²SCAN single point (4 atoms, 3,952 k-points, spin-polarised): 1.8 min on 4 vCPUs (AMD EPYC).", "Together these used 1.9 vCPU-hours and 4 s of an H100.", "These runs were for 4 cuts of its faces together."]}}